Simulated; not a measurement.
{"step": "H2* → 2 H*", "covered_by": "Cl*, 15 in the cell, or 11.0 a nm²", "face": "γ-TiAl(110)", "about": "Part of a network of reactions for the thermal atomic layer deposition of TiAl on itself. The slab was cut from the crystal at rev-vdW-DF2's lattice (a = 2.808, c = 4.064 Å), and is 8.4 Å thick, with its lowest 57% of atoms held and Al outermost. Its indices are those of the usual four-atom cell, whose a is √2 times that one. In rev-vdW-DF2 it had the lowest surface energy, by only 1 to 3%, of 8 endings of 5 low-index faces that aren't polar, each in its smallest cell, at chemical potentials midway between those of the film's equilibria with its two neighbouring solids. In rev-vdW-DF2's tests of this slab with Cl, CO and an adatom, a finer k-mesh than the energies' moved an energy of adsorption by up to 0.02 eV (1.3%), a wider cell (where the site was the same) by 0.02 eV (1.4%), and more held layers by 0.09 eV (6.0%), where the percentages are of those energies' mean size. The film is taken to be this form of the crystal, though it may grow in another, or be amorphous. The clean slab has no moment in rev-vdW-DF2, but r²SCAN+rVV10 has a magnetic state that is 5 meV an atom lower, which isn't used.", "method": "Plane-wave PAW DFT in our DFT code. rev-vdW-DF2 made the structures and vibrations, from starts that learned potentials proposed, and r²SCAN+rVV10, optB88-vdW and RPBE are single points on those structures. optB88-vdW is close kin to rev-vdW-DF2, so their agreement shows little. RPBE has no dispersion, so it binds large fragments too weakly, to the slab and to each other. A star marks what is adsorbed. Energies are electronic, with no zero-point energy unless they say so. PET-MAD ran with D3 dispersion. The slab is Al48Ti36, with its lowest 48 atoms held, in a cell of 1.37 nm² by 27.5 Å, with a dipole correction. Its k-mesh is 2×2 shifted for structures and 3×3 for energies, which are extrapolated from a Gaussian smearing of 0.2 eV. Each energy had a search for lower electronic states. rev-vdW-DF2's also tested for a magnet, and the other methods have spin only where it found one. In a bond or a structure the slab's atoms are marked (s) and the layer's (l), and z is from the slab's highest atom under the layer alone. Atoms count as bonded within 1.22 times the sum of their covalent radii plus 0.1 Å, and hollows of different stacking aren't told apart. Wavenumbers are with the slab held still, so by the reduced mass the stretch of a bond to one of its atoms is too low, by up to about half where that atom is much the lighter. The layer is held still too, so the stretch of a heavy atom's bond to one of its light atoms can be several times too low. The layer's copies are spectators, and whatever the equation names is added to them. Every structure has that same count, which stay whole on the slab but are arranged anew, and its energy is taken against the layer alone, as its own search arranged it, which needn't be the lowest way. What is added can squeeze the spectators into the rest of a small cell, which can cost more than on a wide face at this coverage. Only a metal atom that is added, bare or in a complex, may bond to spectators, and not if one of its ligands is their like. Any other bond to one counts as another species, and so as another step. Whether such a layer would form, or last at a process's temperature, isn't tested here. Each reactant and product is at its lowest found, in a cell of its own with the whole layer. But H2* was sought by landing the free molecule, so a lower form may lie behind a barrier. A path may pass through such a form, and the values still count from the given one.", "the_layer_alone_in_rev-vdW-DF2": {"copies_by_their_bonds": {"Cl to 2 Al": 5, "Cl to 1 Al": 4, "Cl to 2 Al and 1 Ti": 3, "Cl to 2 Al and 2 Ti": 3}, "it_rebuilds_the_face": "It moves atoms of the slab by up to about 1.5 Å."}, "search": "The learned potential PET-MAD began 36 scans and 80 guesses with the bonds half made, tried tops in 208 further arrangements of the spectators, and refined the lowest. DFT tried 1 of its lowest paths, and a lower one may exist. Moves between sites, of the spectators too, are taken to be faster than the step.", "known_errors": ["Against 15 barriers of small molecules on Ru, Rh, Ir and NiAl, derived from measurements (three are those of functionals that match molecular beams, one of them RPBE), the mean absolute error was 0.41 eV (46% of the mean size) in rev-vdW-DF2, 0.50 (55%) in r²SCAN+rVV10, 0.35 (39%) in optB88-vdW and 0.16 (18%) in RPBE. On average rev-vdW-DF2 put the 7 from the gas 0.56 eV (77%) too low, the 5 splittings on the surface 0.29 eV (31%) too low and the 3 recombinations 0.28 eV (22%) too high. In rev-vdW-DF2, 29 differences between them of over 0.2 eV (0.87 on average) were 58% off, and 86% had the right sign. So rev-vdW-DF2 missed our pass mark (0.2 eV and 25%, with differences under 50% off and 85% right in sign). RPBE met it. Trends between faces are barely tested. No measured case had a halogen, a precursor or a large ligand, or was on Mo or a silicide.", "That check is of clean faces. Among spectators only two values were checked, water's binding among O on Ru and CO's barrier to burning among O on Rh (with 0.44 of a layer, against the measured 0.5), and the mean absolute error was 0.18 eV (20% of the mean size) in rev-vdW-DF2, 0.33 (37%) in r²SCAN+rVV10, 0.18 (21%) in optB88-vdW and 0.27 (30%) in RPBE. These are too few for a pass.", "A lower arrangement may exist. A fragment that is no step's reactant has seldom had such a start.", "Of 161 random states and tops on covered faces, a search twice as long from another seed found one lower by over 0.1 eV for 29 (18%), by 1.12 eV at most, and only a higher one for 25. It found one for 1 of the 2 that had none.", "In 14 random cases with no spin in the narrower cells, VASP's r²SCAN+rVV10 gave the saddles' heights over their two ends within 0.008 eV of this program's on average (1.0% of their mean size), and 0.04 eV at worst."], "outcome": "The top is a saddle that was converged on DFT's forces, with a negative curvature along its mode. DFT relaxations from its two sides gave the structures before and after it. Those could stop at 0.05 eV/Å, so either may be a shelf and no true minimum. The saddle's mode hardly changes the reacting H–H distance, so it's mainly another motion, such as a turn, a slide or an approach to the slab.", "top_above_the_free_molecule_eV": {"covered": {"rev-vdW-DF2": 0.65, "r²SCAN+rVV10": 0.61, "optB88-vdW": 0.67, "RPBE": 0.96, "range": "0.35 eV, 48% of their mean size (0.06 eV without RPBE)", "signs": "agree"}, "clean": {"rev-vdW-DF2": 0.5, "r²SCAN+rVV10": 0.51, "optB88-vdW": 0.51, "RPBE": 0.67}}, "top_above_the_products_eV": {"covered": {"rev-vdW-DF2": 2.29, "r²SCAN+rVV10": 2.53, "optB88-vdW": 2.29, "RPBE": 2.21, "range": "0.32 eV, 14% of their mean size (0.24 eV without RPBE)"}, "clean": {"rev-vdW-DF2": 1.64, "r²SCAN+rVV10": 1.78, "optB88-vdW": 1.61, "RPBE": 1.47}}, "rise_of_the_top_from_the_clean_face_eV": {"rev-vdW-DF2": 0.14, "r²SCAN+rVV10": 0.1, "optB88-vdW": 0.16, "RPBE": 0.29, "range": "0.19 eV, 110% of their mean size (0.06 eV without RPBE)", "signs": "agree"}, "rates": {"about": "By transition-state theory, at kT/h over the highest in free energy of the top and the two sides, with no tunnelling, diffusion or count of equivalent paths. Where two fragments meet, a constant is per site, and is to be multiplied by both coverages. The adsorbate's atoms vibrate harmonically on a rigid slab, with imaginary modes and those under 50 cm⁻¹ raised to that, which understates the entropy of what is loosely bound. They leave out the layer's own vibrations and the entropy of its arrangements. The reactants apart have no energy here, so no rise to them is counted.", "°C": [200, 300, 400], "backward": {"rev-vdW-DF2_zero_point_change_to_the_top_eV": -0.07, "rev-vdW-DF2_prefactor_over_the_top_at_300_°C_per_s": "3.8e+13", "log10_rate_constant_per_s": {"rev-vdW-DF2": [-10.3, -6.0, -2.9], "r²SCAN+rVV10": [-12.8, -8.0, -4.7], "optB88-vdW": [-10.2, -5.9, -2.9], "RPBE": [-9.4, -5.3, -2.3], "range": [3.4, 2.7, 2.4], "range_without_RPBE": [2.6, 2.1, 1.8]}}}, "in_rev-vdW-DF2": {"apart": {"H*": "H to 1 Al and 2 Ti"}, "along_the_path": {"before": {"eV_against_the_top_on_the_structures_mesh": -0.69, "parting_H1–H2_Å": 0.75, "bonded": "it lies clear of the slab"}, "top": {"eV_against_the_top_on_the_structures_mesh": 0.0, "parting_H1–H2_Å": 0.78, "bonded": "no bond to the slab"}, "after": {"eV_against_the_top_on_the_structures_mesh": -1.45, "parting_H1–H2_Å": 1.96, "bonded": "H to 1 Al and 2 Ti; H to 2 Al and 1 Ti"}}, "at_the_top": {"bonds_to_the_slab_Å": "none, and the nearest contact is 2.38 Å", "own_bonds_Å": {"H1–H2": 0.78}, "bader_charge_e": -0.07, "bader_charges_e": {"H1": -0.1, "H2": 0.02}, "work_function_eV": {"the_layer_alone": 5.13, "with_it": 5.11}, "wavenumbers_cm-1": "429i 340 416 495 565 3791", "to_the_nearest_spectators_Å": ["H2–Cl(l) 2.61", "H2–Cl(l) 2.70", "H1–Cl(l) 2.77"], "structure_Å": "H1 0.00 0.00 0.19; H2 0.09 0.62 0.65; Cl(l) -1.62 2.34 1.64; Cl(l) 2.51 1.54 1.40; Cl(l) 1.88 -1.82 1.11"}}, "notes": ["In rev-vdW-DF2 the reactant's state has a rearranged layer and slab, which by themselves lie 0.90 eV below those against which the top is taken. The path wasn't joined to it, so no energy or rate is taken from that state.", "On the clean face, the saddle's mode hardly changes the reacting H–H distance, so it's mainly another motion, such as a turn, a slide or an approach to the slab."], "doubts": ["Some of these results are doubtful; see the notes after them."], "notes_on_the_results": {"doubts": ["H*, with the layer, moves an atom of the slab by about 1.86 Å, so it doesn't simply lie on the face as that was cut.", "The top, with the layer, moves an atom of the slab by about 2.01 Å, so it doesn't simply lie on the face as that was cut.", "The layer itself may not last. In rev-vdW-DF2 a structure of it in which one of the slab's atoms left its site lay 3.26 eV lower, and was set aside."]}, "run_times": ["a search for a fragment's layers with the learned potential PET-MAD (108 atoms): 5,760 s on 16 vCPUs (AMD EPYC).", "anneals by molecular dynamics, and relaxations with a learned potential, and not DFT (99 atoms): 120 s on one shared H100.", "relaxations with a learned potential, and not DFT (99 atoms): 4 s on one shared H100.", "rev-vdW-DF2 relaxation of a slab in our DFT code, 8 runs (99 atoms): 150 to 425 s each on 16 vCPUs (AMD EPYC, Intel Xeon).", "rev-vdW-DF2 single point on a slab in our DFT code, with a search for lower electronic states, 6 runs (99 to 101 atoms): 25 to 1,142 s each on 16 vCPUs (AMD EPYC, Intel Xeon).", "a search for a fragment's poses with the learned potential PET-MAD (86 atoms): 153 s on 16 vCPUs (Intel Xeon).", "a search for a step's saddles with the learned potential PET-MAD, 2 runs (86 to 101 atoms): 1,775 to 5,239 s each on 16 vCPUs (AMD EPYC).", "a search for a fragment's poses among spectators with the learned potential PET-MAD (101 atoms): 1,332 s on 16 vCPUs (Intel Xeon).", "rev-vdW-DF2 search for a saddle and its ends in our DFT code, with the learned potential PET-MAD choosing the steps (101 atoms): 681 s on 16 vCPUs (AMD EPYC).", "r²SCAN+rVV10 single point on a slab in our DFT code, with a search for lower electronic states, 3 runs (99 to 101 atoms): 265 to 526 s each on 16 vCPUs (Intel Xeon).", "optB88-vdW single point on a slab in our DFT code, with a search for lower electronic states, 3 runs (99 to 101 atoms): 62 to 98 s each on 16 vCPUs (AMD EPYC, Intel Xeon).", "RPBE single point on a slab in our DFT code, with a search for lower electronic states, 3 runs (99 to 101 atoms): 69 to 173 s each on 16 vCPUs (Intel Xeon).", "rev-vdW-DF2 force constants of an adsorbate by finite differences in our DFT code (101 atoms): 298 s on 16 vCPUs (Intel Xeon)."]}